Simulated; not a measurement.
{"formula": "Mg3Ga3Sn", "space_group": "P6_3/m", "property": "optical response and colour of a metal", "method": {"name": "r²SCAN", "program": "dft", "known_error": "In our tests on 21 metals, its reflectance near 633 nm missed the measured one by 4 percentage points in the median, but by 19 to 28 in copper, TiN and AuAl₂, and in an earlier test by 38 in VN."}, "notes": ["The spectrum is that of independent particles, without local fields or spin–orbit coupling. The free electrons' damping isn't calculated, but taken as 0.1 eV. The transitions between bands are smeared by 0.1 eV, and their lifetimes, which would smooth peaks and dips, are left out.", "A reflectance is a flat surface's at normal incidence, and the colour is that of its mirror reflection in daylight. They and ε are means over polarisations. The film is free-standing and has that mean ε, and the sunlight is AM1.5G. The sphere is far smaller than the wavelength, and a value for a range is a mean over photon energy.", "The lowest plasmon is taken as the first energy at which ε₁ rises through zero with an ε₂ under 2, or under 5 if that zero is sharp. The strongest peak of energy loss can lie far higher. Over 8 eV ε₁ often grazes zero, so the plasmon can be many eV wide, and another zero could have counted. Its energy hasn't been tested against measurement.", "The remaining notes are on the crystal's structure and ground state.", "r²SCAN puts grey tin, the reference for Sn, about 0.1 eV per atom too far below white tin, the metal (against the real difference in Mehl et al., arXiv:2010.07168). So a metal's formation energy can be about 0.1 eV too high for each Sn atom, as our fit to measured intermetallics also finds, with a wide scatter. That changes its energy above the hull only where elemental Sn is a competing phase."], "structure": {"cell": {"a": 8.276, "c": 4.749}, "sites": [["Mg", "6h", 0.4461, 0.0877, 0.25], ["Ga", "6h", 0.0311, 0.8207, 0.25], ["Sn", "2c", "1/3", "2/3", 0.25]], "relaxed_in": "r²SCAN", "starting_structure": "a calculated one from the Alexandria database"}, "values": {"unscreened_plasma_energy_of_free_electrons_eV": 5.77, "least_unscreened_plasma_energy_over_polarisations_eV": 5.31, "polarisation_of_plasmon_and_onset": "along c", "lowest_plasmon_eV": 13.17, "interband_onset_eV": null, "reflectance_percent": {"450 nm": 84, "550 nm": 83, "633 nm": 83, "650 nm": 83}, "permittivity_at_633_nm": {"ε1": -39, "ε2": 32}, "interband_ε2": {"0.5 eV": 166, "0.75 eV": 121, "1 eV": 87, "1.25 eV": 69, "1.5 eV": 55, "2 eV": 29, "3 eV": 9.3, "5 eV": 1.9}, "plasmonic_quality_−ε1/ε2_at_633_nm": 1.2, "colour_CIELAB": {"L*": 93, "a*": 0, "b*": 0, "C*": 0}, "sunlight_absorbed_by_an_opaque_piece_percent": 17, "daylight_through_a_10_nm_film_percent": 10, "width_of_hyperbolic_range_eV": 0.0, "absorption_of_a_small_sphere_in_water_um2_per_um3": {"400 to 700 nm": 5.1, "700 to 1350 nm": 1.6}, "mean_interband_ε2_from_800_to_2500_nm": 95}, "ground_state": {"method": "r²SCAN", "program": "dft", "energy_above_hull_meV_per_atom": 136, "magnetic_order": "none"}, "notes_on_the_results": {"notes": ["The free electrons' plasma energy is 5.77 eV (5.3 across c and 6.6 along c). The plasmon is given for light polarised along c, where the crystal conducts best. With the transitions between bands, the lowest plasmon lies at 13.17 eV, where that polarisation's ε₁ rises through zero and ε₂, with the free electrons' part, is 0.08.", "For light polarised along c, the ε₂ of the transitions between bands is already over 1 at 0.3 eV, the lowest energy that is looked at, so no onset is given. A clear window, in which it stays under 1 just above the plasmon, is looked for only where the plasmon lies under 5 eV.", "At 633 nm, depending on the polarisation, it reflects 82% across c and 85% along c, a contrast of 2 points by the unrounded values.", "The absorption of a small sphere of it in water has no strong, clear peak between 0.5 and 5 eV, but rises to 61 μm² per μm³ by 5 eV. The sphere's plasmon needs ε₁ near −3.5 and a small ε₂."]}, "run_times": {"this_property": ["r²SCAN single point with independent-particle optics (14 atoms, 243 k-points, 166 bands, k·p interpolation between the k-points): 2.9 min on 4 vCPUs (Intel Xeon)."]}}